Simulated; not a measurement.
{"formula": "Sr2CuZrSe5", "space_group": "Cmc2_1", "property": "orbital make-up of the electronic states", "method": {"name": "r²SCAN+rVV10, with Löwdin's projections of the states", "program": "our DFT code", "known_error": "In our tests on 61 crystals, our DFT code and VASP agreed within 0.05 eV on a centre and 1 point on a share nine times in ten, but another choice of orbitals often changes a share by 10 to 60% of itself, and typically moves a centre by 0.1 eV, or by 0.3 for an early metal's d and 0.7 for a metal's p."}, "notes": ["Our DFT code projects the states on free atoms' orbitals, made orthogonal by Löwdin's method, and our own script averages over energy, so counts and shares are approximate.", "A shell's centre is the mean energy of the middle 80% of its filled states, over all its element's atoms, and its marks are the means around their 10% and 90% points. Its count includes its share of the bonds, so a formally empty shell has one too.", "Energies are from the Fermi level, and states are counted down to −12 eV, or −17 for Zr 4d and Se 4p. A shell may have gaps between its marks, so its centre is a mean and needn't be a level. Weight in a distant band can pull a mark far out, and the centre too.", "Densities of states are of both spins, and are converged to about 5%, except beside narrow peaks and in dips. Those at the Fermi level are averaged over about 0.1 eV, so beside a steep edge they take in its tail.", "The rest of the states lies in shells that aren't named, such as most elements' outer s, or in no orbital, as between the atoms. Most metals' empty p shells aren't projected on, so their neighbours' counts and shares take in part of that weight.", "The empty d shell of Sr is projected on for the shares, and not for the counts.", "The d shell of Sr is wide enough to take in part of the neighbours' states, so its weight at the Fermi level can be too high.", "These states are calculated without spin–orbit coupling, which would split Se 4p."], "structure": {"cell": {"a": 3.986, "b": 17.898, "c": 12.468}, "sites": [["Sr", "4a", 0, 0.1199, 0], ["Sr", "4a", 0, 0.1187, 0.3595], ["Cu", "4a", 0, 0.4346, 0.1024], ["Zr", "4a", 0, 0.1949, 0.6884], ["Se", "4a", 0, 0.0429, 0.7016], ["Se", "4a", 0, 0.2983, 0.3354], ["Se", "4a", 0, 0.3038, 0.0377], ["Se", "4a", 0, 0.3445, 0.681], ["Se", "4a", 0, 0.4994, 0.937]], "relaxed_in": "r²SCAN+rVV10", "starting_structure": "a calculated one from the Alexandria database"}, "values": {"filled_shells": {"Cu 3d": {"electrons_per_atom": 9.6, "centre_eV": -2.45, "lower_mark_eV": -3.7, "upper_mark_eV": -0.8}, "Zr 4d": {"electrons_per_atom": 2.7, "centre_eV": null, "lower_mark_eV": null, "upper_mark_eV": -1.2}, "Se 4p": {"electrons_per_atom": 4.9, "centre_eV": -2.36, "lower_mark_eV": -4.1, "upper_mark_eV": -0.7}}, "states_at_the_fermi_level_per_eV_per_atom": 0.38, "mean_states_per_eV_per_atom_in_ranges_from_the_fermi_level": {"−1.5 to 0 eV": 0.74, "−0.3 to 0 eV": 0.42, "0 to 0.3 eV": 0.28, "0 to 1.5 eV": 0.12}, "shares_at_the_fermi_level_percent": {"Se 4p": 69, "Cu 3d": 20, "Zr 4d": 5, "Sr 4d": 2, "the rest": 3}, "states_at_the_fermi_level_per_eV_per_atom_of_its_element": {"Sr 4d": 0.042, "Cu 3d": 0.68, "Zr 4d": 0.17, "Se 4p": 0.47}}, "ground_state": {"method": "r²SCAN+rVV10", "program": "our DFT code", "energy_above_hull_meV_per_atom": 34, "magnetic_order": "none"}, "notes_on_the_results": {"notes": ["Part of Zr 4d lies far down, among the s bands, which pull its lower mark down to −8.9 eV, and can pull its centre too, which comes out at −3.11 eV, so neither is given as a value.", "Within 1.5 eV of the Fermi level the density of states, per eV and atom and averaged over about 0.1 eV, is highest (1.12) at the lower end of that range. Within 1.5 eV of the Fermi level it is lowest (0.007) at +0.65 eV."]}, "run_times": {"this_property": ["Our DFT code, r²SCAN+rVV10 single point with density of states, 2 runs (18 atoms, 243 k-points, 1,734-point k-mesh for the density of states): 5.3 to 8.2 min each on 16 vCPUs.", "Of these, the runs added for the analysis of the shells (methods run: r²SCAN+rVV10) used 85 vCPU-minutes.", "Of these, the runs added for the analysis of the Fermi level (methods run: r²SCAN+rVV10) used 2.2 vCPU-hours.", "A calculation may also rest on runs that weren't added for it."]}}